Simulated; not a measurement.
{"property": "capture of carriers at a defect's level", "host": "zinc-blende GaAs", "formula": "GaAs", "space_group": "F-43m", "defect": "As on a site of Ga", "symbol": "As_Ga", "level": "(+2/+1)", "series": ["Capture at the levels of As_Ga in zinc-blende GaAs", "Capture at the (+2/+1) level of As_Ga in zinc-blende GaAs, alone and with a neighbouring defect", "Capture at the (+2/+1) level of defects on a site of Ga in zinc-blende GaAs", "Capture at the (+2/+1) level of As on a cation's site, in several hosts"], "method": "Every value is calculated by DFT, and not measured, in our plane-wave PAW DFT code. Each is under its method's name: the screened hybrid HSE06; DD-r²SCAN, which is r²SCAN with a share of 1/ε∞ = 0.086 of unscreened exact exchange; the middle-range hybrid HISS; or plain r²SCAN, whose gap is too narrow. The cell has 216 sites, on r²SCAN's lattice, with one mean-value k-point and smooth cutoffs centred on 300 eV (HSE06 and HISS) and 360 eV (DD-r²SCAN and r²SCAN). The defect's runs and the band edges take large frozen cores for As. Each charge's start came from a search of many sites, shapes and spins in r²SCAN and HSE06, on an earlier build. HSE06 relaxed those starts. To find two states that a downhill path joins, one charge's structure is then given the other charge and relaxed. Each method relaxed both states at those spins, and followed each along the line through the minima, with closed shells kept unpolarised. Lower electronic states were searched for at both minima's structures, and not at the other points. The points take a looser SCF tolerance than the default, which moved a test's energy by under 0.2 meV. Where the carrier leaves its orbital on the defect, the difference of the two curves is extended as a straight line. Levels have Kumagai and Oba's correction (Phys. Rev. B 89, 195205), and count from that method's own band edges. The ions beyond the cell are added, as a second vibration that a point charge displaces, to the relaxation energies, Huang–Rhys factors, light, barriers and cross-sections. Cross-sections follow Alkauskas, Yan and Van de Walle (Phys. Rev. B 90, 075202), on each method's anharmonic curves. All take HSE06's electron–phonon coupling with the bands within 26 meV of the edge, uncorrected for the cell's charge, and a point charge's Sommerfeld factor at HSE06's harmonic mean mass. That analysis is by our own code. There is no spin–orbit coupling, dispersion term, vibrational entropy or narrowing of the gap by vibrations.", "lab_check": {"result": "This kind missed most of the marks that were set before it was compared with measurements. Only its levels passed. The figures are HSE06's, mostly for Si, Ge and GaN, and no gate oxide or silicon nitride was checked.", "levels": "Passed in HSE06 and DD-r²SCAN, and missed in the other two. 55 of 57 were found, and missed by 0.13 eV on average (10% of the gap), and by up to 0.67. DD-r²SCAN's missed by 0.13, HISS's by 0.18 and r²SCAN's by 0.28. Differences within a host missed by 0.14 eV, which is 90% of their mean size, though those over 0.2 eV had the right sign in 93% of pairs. The only three in oxides (Ga₂O₃ and ZnO) were all about 0.4 eV too shallow (34 to 71% of their depth). HSE06's gaps of GaN and AlN are 8% too narrow, and the other hybrids' 5 to 16% too wide. Oxides' gaps may be further off.", "relaxation_energies": "Missed. 20 were too large by 0.17 eV on average (53% of the measured mean), as an offset and not a factor, and the other hybrids' were larger still. In GaN about 0.07 eV of that comes from how the measured ones are defined. Changes within a host were good to 28%, and those over 0.1 eV had the right sign in 96% of pairs. Ten phonon energies were 37% too low, largely as they leave out the ions beyond the cell.", "light": "Missed. All 16 energies were too low, by 0.45 eV on average (17%; DD-r²SCAN's missed by 12% and HISS's by 11%) and by up to 1.3 in ZnO, though changes over 0.2 eV within a host all had the right sign. Ten widths in GaN were within 11% on average, but their order was unreliable.", "cross_sections": "Missed badly. 30 of 44 got a value. The 16 that release under three times their relaxation energy were off by a median factor of 10, and by up to 10⁵. The other 14 were off by a median factor of about 6,000, and by up to 10¹⁰ or more, nearly all too low, as were all 7 at attractive centres.", "barriers": "Missed. The cross-sections' own had a value for only 11, which missed by 0.02 eV on average, or as much as their size. Of the 16 classical barriers on the curves, 8 were under 0.1 eV, and the rest were 0.12 to 2.3 eV. So a high barrier or a small cross-section here doesn't show that the real capture is slow."}, "known_error": "A random sample, of 69 levels of 25 defects, was repeated in HSE06 in a cell about twice as large, at one k-point. In gaps over 2 eV the levels moved by 0.3% of the gap on average, the relaxation energies by 1.5% of their mean and the barriers by 5% of theirs. In narrower gaps those were 1.3%, 7% and 27%, the last mostly in a few cases. Cross-sections typically moved under twofold, but at worst by over 10⁵ (in Ge). By the later, fuller set of those repeats, about one in nine distances between the minima, and one in seven Huang–Rhys factors, moved by 10% or more. Searching 26 crossings in all coordinates changed their barriers by about 20% of their mean, and lowered 5 by over 0.1 eV. In a small cell, VASP's HSE06 repeated 172 sums of the two relaxation energies to 0.3% of their mean in the wider gaps, and to 0.5% in the narrower. In one more it ended in another electronic state, and was 55% higher. A barrier that rests on an extended curve is rough. Searching 61 defects again, with three times the random moves, found a lower state at 7 of their 183 stable charges (4%).", "definitions": "Q is the mass-weighted distance along the straight line from the higher charge's minimum (x = 0) to the lower's (x = 1). A charge's relaxation energy is its energy at the other's structure above its own minimum. Its phonon energy is from the cell's curvature along Q about that minimum, and its Huang–Rhys factor counts the phonons in its relaxation. A barrier on the curves is the least classical energy at which the two states meet, with the carrier at its band's edge. Tunnelling or a crossing off the line can make a real activation energy far lower, and a repulsive centre's field adds to it. Marcus's is (released − λ)²/4λ, for the mean relaxation energy λ, where the two are within twofold. A capture is inverted if it releases more than the final charge's relaxation energy. Light's energies are vertical ones, between the level and that band's edge. They're given where they lie in the gap and both charges keep the carrier on the defect, and don't show that it glows. A width is at half height, for a Gaussian. It takes one vibration along the line for all those in the cell, and so is narrower than they would give wherever soft and stiff ones both take part. A cross-section is for direct capture by many phonons alone, into one final structure, and is the coefficient over √(3kT/m), with the density-of-states mass. It leaves out capture through excited or hydrogen-like states, other vibrations, Auger capture and light, so a real one can be far larger. The carrier is taken to be in its band, though many oxides trap holes by themselves. A host's atom between the sites, with an empty site beside it, has sometimes just swung aside by about 1 Å, with its bonds whole. A small v is a vacancy.", "notes_with_values_in_HSE06_unless_they_name_another_method": ["Some of these results are doubtful; see the notes after them."], "band_gap_eV": {"HSE06": 1.35, "DD-r²SCAN": 1.35, "HISS": 1.72, "r²SCAN": 0.96}, "level_above_valence_band_eV": {"HSE06": 0.49, "DD-r²SCAN": 0.41, "HISS": 0.68, "r²SCAN": 0.21}, "distance_between_the_minima_u½Å": {"HSE06": 1.76, "DD-r²SCAN": 1.79, "HISS": 1.81, "r²SCAN": 1.72}, "longest_move_of_an_atom_Å": {"HSE06": 0.08, "DD-r²SCAN": 0.08, "HISS": 0.08, "r²SCAN": 0.08}, "part_of_each_relaxation_energy_from_ions_beyond_the_cell_eV": 0.01, "states": [{"charge": 2, "net_spin_μB": 0, "structure_in_HSE06": "One As lies on a 4-fold site of Ga, with 4 As at 2.47 Å.", "relaxation_energy_eV": {"HSE06": 0.16, "DD-r²SCAN": 0.16, "HISS": 0.18, "r²SCAN": 0.14}, "phonon_energy_meV": {"HSE06": 20, "DD-r²SCAN": 20, "HISS": 21, "r²SCAN": 19}, "Huang_Rhys_factor": {"HSE06": 7.5, "DD-r²SCAN": 7.7, "HISS": 8.3, "r²SCAN": 7.0}}, {"charge": 1, "net_spin_μB": 1, "structure_in_HSE06": "One As lies on a 4-fold site of Ga, with 4 As at 2.53 to 2.54 Å.", "relaxation_energy_eV": {"HSE06": 0.16, "DD-r²SCAN": 0.17, "HISS": 0.18, "r²SCAN": 0.15}, "phonon_energy_meV": {"HSE06": 20, "DD-r²SCAN": 20, "HISS": 21, "r²SCAN": 19}, "Huang_Rhys_factor": {"HSE06": 7.9, "DD-r²SCAN": 8.1, "HISS": 8.6, "r²SCAN": 7.4}}], "electron_capture": {"reaction": "As_Ga(+2) + e⁻ → As_Ga(+1)", "centre": "attractive", "energy_released_eV": {"HSE06": 0.86, "DD-r²SCAN": 0.93, "HISS": 1.03, "r²SCAN": 0.75}, "barrier_rests_on_an_extended_curve_in": "HSE06, DD-r²SCAN, HISS and r²SCAN", "barrier_on_the_curves_eV": {"HSE06": 0.79, "DD-r²SCAN": 0.95, "HISS": 1.07, "r²SCAN": 0.61}, "Marcus's_barrier_eV": {"HSE06": 0.76, "DD-r²SCAN": 0.93, "HISS": 1.0, "r²SCAN": 0.63}, "emitted_light_eV": {"HSE06": 0.69, "DD-r²SCAN": 0.77, "HISS": 0.85, "r²SCAN": 0.6}, "its_width_at_0_K_eV": {"HSE06": 0.14, "DD-r²SCAN": 0.14, "HISS": 0.15, "r²SCAN": 0.13}, "absorbed_light_that_frees_the_carrier_eV": {"HSE06": 1.01, "DD-r²SCAN": 1.09, "HISS": 1.21, "r²SCAN": 0.89}, "doubts_on_the_cross_section": "In HSE06 the capture releases over three times its relaxation energy, where one vibration gives far too little, and other routes usually take over. An attractive centre often captures much faster through its hydrogen-like states.", "direct_multiphonon_cross_section_at_300_K_cm²": {"HSE06": 6.6e-22, "DD-r²SCAN": 2.1e-23, "HISS": 1.8e-24, "r²SCAN": 2.5e-20}, "its_range_among_the_hybrids_in_decades": 2.6, "in_HSE06": {"coupling_eV_per_u½Å": 0.035, "coupling_taken_at": "As_Ga(+1)", "Sommerfeld_factor_at_300_K": 5.9, "coefficient_at_300_K_cm³_per_s": 3.2e-14, "cross_section_cm²": {"150 K": 1.2e-24, "450 K": 4e-20}, "its_activation_energy_near_300_K_eV": 0.26}}, "hole_capture": {"reaction": "As_Ga(+1) + h⁺ → As_Ga(+2)", "centre": "repulsive", "energy_released_eV": {"HSE06": 0.49, "DD-r²SCAN": 0.41, "HISS": 0.68, "r²SCAN": 0.21}, "barrier_on_the_curves_eV": {"HSE06": 0.21, "DD-r²SCAN": 0.12, "HISS": 0.44, "r²SCAN": 0.01}, "Marcus's_barrier_eV": {"HSE06": 0.17, "DD-r²SCAN": 0.1, "HISS": 0.35, "r²SCAN": 0.01}, "emitted_light_eV": {"HSE06": 0.34, "DD-r²SCAN": 0.26, "HISS": 0.51, "r²SCAN": 0.07}, "its_width_at_0_K_eV": {"HSE06": 0.13, "DD-r²SCAN": 0.13, "HISS": 0.14}, "absorbed_light_that_frees_the_carrier_eV": {"HSE06": 0.65, "DD-r²SCAN": 0.58, "HISS": 0.87, "r²SCAN": 0.36}, "doubts_on_the_cross_section": "In HSE06 the capture releases over three times its relaxation energy, where one vibration gives far too little, and other routes usually take over. The coupling along the line is very weak, as it is where symmetry forbids it, so other vibrations, or a band just past the edge, may carry the capture. With the coupling at As_Ga(+1) instead, HSE06 gives 1.8e-21 cm².", "direct_multiphonon_cross_section_at_300_K_cm²": {"HSE06": 4.6e-20, "DD-r²SCAN": 4.7e-19, "HISS": 1.3e-22, "r²SCAN": 9.2e-18}, "its_range_among_the_hybrids_in_decades": 3.6, "in_HSE06": {"coupling_eV_per_u½Å": 0.0012, "coupling_taken_at": "As_Ga(+2)", "Sommerfeld_factor_at_300_K": 0.13, "coefficient_at_300_K_cm³_per_s": 7.1e-13, "cross_section_cm²": {"150 K": 1.8e-21, "450 K": 2.7e-19}, "its_activation_energy_near_300_K_eV": 0.12}}, "agreement_between_methods": {"the_level_lies": {"in the gap's lower half": "HSE06, DD-r²SCAN, HISS and r²SCAN"}, "the_lower_barrier_on_the_curves_is": {"the hole's": "HSE06, DD-r²SCAN, HISS and r²SCAN"}, "the_electron's_capture_is": {"inverted": "HSE06, DD-r²SCAN, HISS and r²SCAN"}, "the_hole's_capture_is": {"inverted": "HSE06, DD-r²SCAN, HISS and r²SCAN"}, "range_of_λ_among_the_hybrids_as_percent_of_its_mean": 13}, "atoms_in_HSE06": {"orbital_that_takes_the_carrier": "By Löwdin's projections at x = 0.5 and one k-point, which can make like atoms differ, it has 16% on As1 (mostly s), 14% on As4 (mostly p), 14% on As3 (mostly p), 14% on As2 (mostly p) and 12% on As5 (mostly p), and 7% on the half of the atoms that is furthest from the defect.", "bonds_and_near_distances_that_change_most_Å_from_+2_to_+1": ["As3–As1 2.472 → 2.544", "As4–As1 2.472 → 2.544", "As2–As1 2.472 → 2.544", "As5–As1 2.475 → 2.527", "Ga2–As2 2.514 → 2.472", "As3–Ga1 2.513 → 2.471"], "columns": "atom | place at x = 0, in Å from the defect's middle | move to x = 1, in Å | moments at x = 0 and 1, in μB | Bader charges likewise", "nearest_atoms": ["As1 | 0.00 0.00 0.00 | 0.01 -0.01 0.01 | 0.00 0.07 | 0.04 0.16", "As2 | 1.43 1.42 1.43 | 0.04 0.06 0.04 | 0.00 0.15 | -0.51 -0.60", "As3 | 1.43 -1.43 -1.42 | 0.04 -0.04 -0.06 | 0.00 0.15 | -0.51 -0.60", "As4 | -1.42 -1.43 1.43 | -0.06 -0.04 0.04 | 0.00 0.15 | -0.51 -0.60", "As5 | -1.43 1.43 -1.43 | -0.02 0.02 -0.02 | 0.00 0.12 | -0.51 -0.60", "Ga1 | -0.06 -2.86 -2.86 | 0.03 0.00 -0.01 | 0.00 0.01 | 0.81 0.81", "Ga2 | -0.06 2.86 2.86 | 0.03 0.01 0.00 | 0.00 0.01 | 0.81 0.81"]}, "curves_in_HSE06": {"columns": "x | Q in u½Å | the cell's energy in eV above its own minimum, of As_Ga(+2) | of As_Ga(+1). Brackets mark a point that the curve leaves out, as one charge's electrons are changing their state there or before it, and a dash one that wasn't obtained.", "points": ["-3.91 | -6.88 | 2.625 | –", "-2.94 | -5.18 | 1.420 | (2.348)", "-1.98 | -3.49 | 0.616 | 1.352", "-0.99 | -1.74 | 0.147 | 0.594", "0.00 | 0.00 | 0.000 | 0.148", "0.25 | 0.44 | 0.009 | 0.083", "0.50 | 0.88 | 0.036 | 0.037", "0.75 | 1.32 | 0.080 | 0.009", "1.00 | 1.76 | 0.141 | 0.000", "1.97 | 3.48 | 0.536 | 0.137", "3.04 | 5.35 | 1.240 | 0.595", "4.14 | 7.30 | 2.256 | 1.395", "5.31 | 9.36 | (3.557) | 2.596"]}, "host_crystal": {"primitive_cell_Å": ["2.8340 -2.8341 0.0000", "-2.8340 0.0000 -2.8340", "2.8340 2.8341 0.0000"], "supercell_matrix": [[3, 6, 3], [3, 0, 3], [3, 0, -3]], "nearest_image_Å": 17, "means_over_directions_in_r²SCAN": {"optical_permittivity": 11.67, "static_permittivity": 13.6, "mean_longitudinal_optical_phonon_meV": 36}, "masses_of_one_band_and_valley_in_HSE06": {"electron": {"density_of_states": 0.061, "harmonic_mean": 0.061}, "hole": {"density_of_states": 0.58, "harmonic_mean": 0.13}}}, "notes_on_the_results": {"notes_with_values_in_HSE06_unless_they_name_another_method": ["In this host bonds that should be equal can come out slightly unequal. "]}, "run_times": ["HSE06 relaxation and search for lower electronic states in our DFT code, 2 runs (216 atoms): 29 to 33 s each on one H200.", "HSE06 relaxation and search for lower electronic states in our DFT code (216 atoms): 28 s on one H100.", "HSE06 in our DFT code: both charges' relaxations, the points of both curves, and the searches for lower electronic states (216 atoms): 208 s on one H200.", "HSE06 relaxation of the perfect supercell, and band edges in the primitive cell, in our DFT code (216 atoms): 13 s on one H200.", "HSE06 electron–phonon couplings with the band edges in our DFT code (216 atoms): 166 s on one H200.", "DD-r²SCAN in our DFT code: both charges' relaxations, the points of both curves, and the searches for lower electronic states (216 atoms): 270 s on one H200.", "DD-r²SCAN relaxation of the perfect supercell, and band edges in the primitive cell, in our DFT code (216 atoms): 17 s on one H100.", "HISS in our DFT code: both charges' relaxations, the points of both curves, and the searches for lower electronic states (216 atoms): 247 s on one H200.", "HISS relaxation of the perfect supercell, and band edges in the primitive cell, in our DFT code (216 atoms): 24 s on one H100.", "r²SCAN in our DFT code: both charges' relaxations, the points of both curves, and the searches for lower electronic states (216 atoms): 1,102 s on 32 vCPUs (AMD EPYC).", "r²SCAN relaxation of the perfect supercell, and band edges in the primitive cell, in our DFT code (216 atoms): 34 s on 32 vCPUs (AMD EPYC)."]}